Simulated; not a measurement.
{"formula": "La4PdTe3", "space_group": "Cmmm", "property": "electric field gradients and quadrupole couplings", "method": {"name": "r²SCAN+rVV10", "program": "our DFT code", "known_error": "In our tests on 74 crystals, 83 quadrupole couplings of various elements lay typically 10% from the measured ones, and within 25% four times in five, though small ones can be far off."}, "notes": ["The gradients are for atoms at rest. Vzz is the tensor's principal value of largest size. A coupling is the size of eQVzz/h, for the isotope's tabulated quadrupole moment Q (Stone, IAEA, INDC(NDS)-0833, 2021). A site's number counts its element's sites in the structure's order.", "Spin–orbit coupling is left out, which can move the gradients at and beside Te. In our tests it moved some heavy elements' by next to nothing, and Bi's in Bi₂Se₃ by over half.", "The gradient at Pd is what is left of large parts that cancel. In our repeats of gradients over 0.3 × 10²¹ V/m² that passed our other checks, our DFT code's and VASP's sizes differed by over a quarter at 3 of 36 sites of Pd and 12 of 55 of Pt."], "caution": "Some of these results are doubtful; see the notes after them.", "structure": {"cell": {"a": 9.171, "b": 12.908, "c": 4.396}, "sites": [["La", "4g", 0.2781, 0, 0], ["La", "4j", 0, 0.2528, 0.5], ["Pd", "2c", 0.5, 0, 0.5], ["Te", "2d", 0, 0, 0.5], ["Te", "4e", 0.25, 0.25, 0]], "relaxed_in": "r²SCAN+rVV10", "starting_structure": "a guess, made by putting other elements into a known structure and scaling its cell"}, "values": {"sites": {"La1": {"Vzz_1e21_V_per_m2": -3.02, "asymmetry": 0.86, "Vzz_axis": "along b (towards a neighbouring Te)", "isotope": "139La", "quadrupole_coupling_size_MHz": 15.1, "highest_NQR_line_MHz": 2.97}, "La2": {"Vzz_1e21_V_per_m2": -2.27, "asymmetry": 0.28, "Vzz_axis": "along b (along its bonds to Pd and Te)", "isotope": "139La", "quadrupole_coupling_size_MHz": 11.3, "highest_NQR_line_MHz": 2.41}, "Pd": {"Vzz_1e21_V_per_m2": -14.5, "asymmetry": 0.24, "isotope": "105Pd", "quadrupole_coupling_size_MHz": 231, "highest_NQR_line_MHz": 68.4}, "Te1": {"Vzz_1e21_V_per_m2": 2.87, "asymmetry": 0.19}, "Te2": {"Vzz_1e21_V_per_m2": 1.31, "asymmetry": 0.48}}}, "ground_state": {"method": "r²SCAN+rVV10", "program": "our DFT code", "energy_above_hull_meV_per_atom": 50, "magnetic_order": "none"}, "notes_on_the_results": {"notes": ["At Pd, Te1 and Te2, a coarser mesh of k-points may change the gradient by up to a quarter, or by 0.04 × 10²¹ V/m² where it is small.", "Where the asymmetry is near 1, Vzz's sign and axis say little."]}, "run_times": {"this_property": ["Our DFT code, r²SCAN+rVV10 single point with electric field gradients, 2 runs (8 atoms): 12 s (768 k-points) and 24 s (1,620 k-points) on 16 vCPUs (AMD EPYC)."]}}